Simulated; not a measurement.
{"formula": "YbSe", "space_group": "Fm-3m", "property": "the elastic constants, and the bulk, shear and Young's moduli", "method": {"name": "small strains, starting from the crystal as relaxed in SCAN", "program": "VASP 6.6.1", "run_in": "SCAN", "as_run": ["VASP strained the relaxed crystal, in SCAN."], "in_general": "The cell is strained slightly along each independent direction, its atoms are relaxed, and the elastic constants are read from the stresses, in the ground state's own method and magnetic order. The moduli are Hill's means for a dense polycrystal at 0 K. They say how a perfect crystal gives at first, and nothing of when it yields or breaks. Our DFT code, VASP or ABINIT gives the forces and stresses, and our own scripts fit the constants to them. Outside our DFT code they also relax the atoms, and they correct VASP's stress for its cutoff."}, "notes": ["VASP strained the relaxed crystal, in SCAN."], "values": {"bulk_modulus_in_GPa": 59, "shear_modulus_in_GPa": 45, "Young's_modulus_in_GPa": 107}, "structure": {"cell": {"a": 5.782}, "sites": [["Yb", "4a", 0, 0, 0], ["Se", "4b", 0.5, 0.5, 0.5]], "relaxed_in": "SCAN", "starting_structure": "a measured one from the Crystallography Open Database"}, "notes_on_the_results": {"notes": ["Elastic constants in GPa (atoms relaxed under strains of about 2%): C₁₁ = 155, C₁₂ = 10.9, C₄₄ = 32.1.", "A polycrystal, by Hill's mean: bulk modulus 58.9 GPa, shear modulus 44.7 GPa, Young's modulus 107 GPa, Poisson's ratio 0.20."]}, "run_times": {"this_calculation": ["The learned potential PET-OMat, finite-difference Hessian to precondition DFT's relaxation, 2 runs (2 atoms): 1 s each on 4 vCPUs (AMD EPYC).", "VASP, SCAN relaxation in a fixed cell for the elastic constants, 2 runs (2 atoms, 20×20×20 k-mesh, 1 step): 13 to 14 min each on 16 vCPUs.", "Together these used 7.0 vCPU-hours."]}}